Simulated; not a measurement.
{"formula": "Hf2Cd", "space_group": "I4/mmm", "property": "relaxed structure and formation energy", "method": {"name": "r²SCAN", "program": "dft", "known_error": "On alloys and other crystals with few anions or none in our tests, it missed measured formation enthalpies by 0.05 eV per atom and volumes by 1.5% on average. Its competing phases and elements may have used one too. Put on one zero, their energies agreed within 0.13 meV per atom in nine of ten, but about one magnetic run in fifty ended in another state."}, "notes": ["A learned potential took the relaxation's first steps, and DFT finished it. No distortion of lower symmetry was looked for, except any that an order of spins or orbitals brings, so the crystal may be unstable against one.", "The values with spin–orbit coupling rest on a further run, with no atom moved. All the others leave it out.", "The hull is built from a list of measured and predicted phases of these elements, in the same method. Most of those were relaxed by a learned potential and then loosely by DFT, which in a few left the potential's cell as it was.", "In our tests the cohesive energies of 22 transition metals missed by 0.4 eV per atom on average, and a compound carries its elements' errors in proportion.", "The states at the Fermi level are averaged over about 0.1 eV.", "The formation energy is relative to hcp Hf and hcp Cd.", "Our list of phases has no other structure of this formula, so none was compared."], "values": {"formation_energy_eV_per_atom": -0.093, "energy_above_hull_meV_per_atom": 0, "cohesive_energy_eV_per_atom": 4.69, "band_gap_eV": 0.0, "states_at_fermi_level_per_eV_per_atom": 0.54, "unenhanced_sommerfeld_coefficient_mJ_per_K2_per_mol_of_atoms": 1.28, "density_g_per_cm3": 12.03, "volume_Å3_per_atom": 21.6, "magnetic_order": "none", "formation_energy_with_spin_orbit_eV_per_atom": -0.091, "band_gap_with_spin_orbit_eV": 0.0, "states_at_fermi_level_with_spin_orbit_per_eV_per_atom": 0.55, "dimensions_of_bonding": 3, "is_polar": false, "nearest_neighbours_Å": {"Hf–Hf": 3.05, "Cd–Cd": 3.06}, "neighbours": {"Hf": "8 Hf (4 at 3.05 and 4 at 3.06 Å) and 4 Cd at 3.21 Å [cuboctahedron]", "Cd": "4 Cd at 3.06 Å and 8 Hf at 3.21 Å [cuboctahedron]"}, "lowest_mixture_of_other_formulas": [{"formula": "Hf4Cd3", "space_group": "I4/mmm", "share_of_atoms": 0.778, "formation_energy_eV_per_atom": -0.093, "structure_is_by_analogy": true}, {"formula": "Hf", "share_of_atoms": 0.222}], "energy_above_that_mixture_meV_per_atom": -21}, "structure": {"cell": {"a": 3.065, "c": 13.796}, "sites": [["Hf", "4e", 0, 0, 0.3279], ["Cd", "2a", 0, 0, 0]], "relaxed_in": "r²SCAN", "before_relaxation": {"source": "a calculated one from the Materials Project", "space_group": "I4/mmm", "cell": {"a": 3.062, "c": 13.767}, "sites": [["Hf", "4e", 0, 0, 0.328], ["Cd", "2a", 0, 0, 0]]}}, "notes_on_the_results": {"notes": ["The relaxed crystal is itself among the listed phases, one from the Materials Project, and the Materials Project or the COD lists a sample in its space group.", "No lower state came from starting with parallel spins."]}, "run_times": {"relaxation_and_ground_state": ["r²SCAN single point, 4 runs (3 atoms): from 6 s (128 k-points, spin-polarised) to 9 s (512 k-points, spin-polarised, light settings) on 4 vCPUs (AMD EPYC), summing to 29 s.", "r²SCAN relaxation (3 atoms, 576 k-points, 7 steps): 12 s on 4 vCPUs (AMD EPYC).", "r²SCAN relaxation (3 atoms, 3,456 k-points, 6 steps): 12 s on 16 vCPUs (AMD EPYC).", "r²SCAN single point with band energies (3 atoms, 675 k-points, bands at 283 k-points): 11 s on 4 vCPUs (AMD EPYC).", "r²SCAN single point with density of states (3 atoms, 3,087 k-points): 13 s on 4 vCPUs (AMD EPYC).", "r²SCAN+SOC single point with density of states (3 atoms, 3,087 k-points): 15 s on 16 vCPUs (AMD EPYC).", "Together these used 12 vCPU-minutes."]}}